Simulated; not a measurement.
{"formula": "Zn2Sn2As3N", "space_group": "C2", "property": "relaxed structure and formation energy", "method": {"name": "r²SCAN", "program": "dft", "known_error": "On compounds other than oxides and halides in our tests, it missed measured formation enthalpies by 0.06 eV per atom and volumes by 1.6% on average. Its competing phases and elements may have used one too. Put on one zero, their energies agreed within 0.13 meV per atom in nine of ten, but about one magnetic run in fifty ended in another state."}, "notes": ["A learned potential took the relaxation's first steps, and DFT finished it. No distortion of lower symmetry was looked for, except any that an order of spins or orbitals brings, so the crystal may be unstable against one.", "The values with spin–orbit coupling rest on a further run, with no atom moved. All the others leave it out.", "The hull is built from a list of measured and predicted phases of these elements, in the same method. Most of those were relaxed by a learned potential and then loosely by DFT, which in a few left the potential's cell as it was.", "A label such as As1 counts that element's sites, in the structure's order.", "Our list of phases has no other structure of this formula, so none was compared."], "caution": "Some of these results are doubtful; see the notes after them.", "values": {"formation_energy_eV_per_atom": -0.126, "energy_above_hull_meV_per_atom": 92, "cohesive_energy_eV_per_atom": 2.98, "band_gap_eV": 0.0, "states_at_fermi_level_per_eV_per_atom": 0.002, "unenhanced_sommerfeld_coefficient_mJ_per_K2_per_mol_of_atoms": 0.005, "density_g_per_cm3": 5.81, "volume_Å3_per_atom": 21.67, "magnetic_order": "none", "formation_energy_with_spin_orbit_eV_per_atom": -0.125, "band_gap_with_spin_orbit_eV": 0.0, "states_at_fermi_level_with_spin_orbit_per_eV_per_atom": 0.0, "dimensions_of_bonding": 3, "is_polar": true, "nearest_neighbours_Å": {"Zn–N": 2.04, "Sn–N": 2.15, "Zn–As": 2.45}, "neighbours": {"Zn": "1 N at 2.04 Å and 3 As (1 at 2.45, 1 at 2.47 and 1 at 2.53 Å) [ZnNAs₃ tetrahedron, angles 97 to 123°]", "Sn": "1 N at 2.15 Å and 3 As (2 at 2.59 and 1 at 2.64 Å) [SnNAs₃ tetrahedron, angles 101 to 118°]", "As1": "2 Zn at 2.53 Å and 2 Sn at 2.64 Å", "As2": "2 Zn at 2.45 and 2.47 Å and 2 Sn at 2.59 Å", "N": "2 Zn at 2.04 Å and 2 Sn at 2.15 Å"}, "shortest_distances_of_other_pairs_Å": {"Zn–Zn": 3.29, "Zn–Sn": 3.38, "Sn–Sn": 3.57}, "lowest_mixture_of_other_formulas": [{"formula": "ZnSnAs2", "space_group": "I-42d", "share_of_atoms": 0.75, "formation_energy_eV_per_atom": -0.261, "structure_is_from": "the Materials Project"}, {"formula": "ZnSnN2", "space_group": "Pna2_1", "share_of_atoms": 0.25, "formation_energy_eV_per_atom": -0.089, "structure_is_from": "the Materials Project"}], "energy_above_that_mixture_meV_per_atom": 92}, "structure": {"cell": {"a": 12.356, "b": 5.621, "c": 5.576, "beta": 116.45}, "sites": [["Zn", "4c", 0.1066, 0, 0.8103], ["Sn", "4c", 0.1169, 0.4271, 0.3949], ["As", "2a", 0, 0.7284, 0], ["As", "4c", 0.2488, 0.7098, 0.7829], ["N", "2b", 0, 0.2142, 0.5]], "relaxed_in": "r²SCAN", "before_relaxation": {"source": "a calculated one from the Open Quantum Materials Database", "space_group": "C2", "cell": {"a": 12.483, "b": 5.689, "c": 5.636, "beta": 116.26}, "sites": [["Zn", "4c", 0.1063, 0, 0.8105], ["Sn", "4c", 0.1171, 0.4262, 0.3953], ["As", "2a", 0, 0.7272, 0], ["As", "4c", 0.2485, 0.7092, 0.7843], ["N", "2b", 0, 0.2125, 0.5]]}}, "notes_on_the_results": {"notes": ["The states at the Fermi level are averaged over about 0.1 eV. The mesh of k-points doesn't resolve so few, so they and the Sommerfeld coefficient are only rough.", "Through its 3 As and 1 N, Zn shares corners with 4 Zn (Zn–N/As–Zn 106 to 120°) and 8 Sn. Through its 3 As and 1 N, Sn shares corners with 8 Zn and 4 Sn (Sn–N/As–Sn 100 to 112°).", "The formation energy is relative to hcp Zn, grey Sn, black As (not its usual form) and N₂ molecules.", "No moments survive from a start with parallel spins.", "Any gap is under 0.05 eV, as the valence and conduction bands touch or nearly do.", "With spin–orbit coupling any gap is at most 0.02 eV.", "Its bands, in r²SCAN, touch or overlap only slightly, and that functional can close a real gap."]}, "run_times": {"relaxation_and_ground_state": ["The learned potential PET-MAD, first guess at the structure, which DFT may not use (8 atoms): 14 s on 4 vCPUs (Intel Xeon).", "r²SCAN single point, 3 runs (8 atoms): from 12 s (200 k-points, light settings) to 19 s (200 k-points, spin-polarised, light settings) on 4 vCPUs (AMD EPYC), summing to 46 s.", "r²SCAN single point (8 atoms, 576 k-points): 12 s on 16 vCPUs (AMD EPYC).", "r²SCAN relaxation (8 atoms, 216 k-points, 5 steps): 12 s on 16 vCPUs (AMD EPYC).", "r²SCAN single point with band energies, 2 runs (8 atoms, 245 k-points): 18 s (bands at 320 k-points) and 46 s (bands at 1,166 k-points) on 16 vCPUs (AMD EPYC).", "r²SCAN single point with band energies, 2 runs (8 atoms, 245 k-points): 18 s (bands at 16 k-points) and 20 s (bands at 11 k-points) on 4 vCPUs (AMD EPYC).", "r²SCAN single point with density of states (8 atoms, 135 k-points, 1,080-point k-mesh for the density of states): 14 s on 16 vCPUs (AMD EPYC).", "r²SCAN+SOC single point with density of states (8 atoms, 135 k-points, 1,080-point k-mesh for the density of states): 1.7 min on 16 vCPUs (AMD EPYC).", "r²SCAN+SOC single point with band energies (8 atoms, 135 k-points, bands at 12 k-points): 18 s on 16 vCPUs (AMD EPYC).", "Together these used 66 vCPU-minutes."]}}